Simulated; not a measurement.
{"formula": "SrLaAsTe", "space_group": "R3m", "property": "Seebeck coefficient against doping and temperature", "of": {"carriers": "electrons"}, "method": {"name": "Boltzmann equation at a constant relaxation time, on HSE06's bands with spin–orbit coupling, as our own script fitted them to its levels and r²SCAN's", "program": "The DFT code and BoltzTraP2 26.3.1", "known_error": "In our tests on 16 doped crystals with gaps under 1 eV in r²SCAN, it missed 66 measured coefficients by 20 μV/K in the median, and nine in ten by under 70."}, "notes": ["BoltzTraP2 interpolated the bands from 199 k-points that symmetry leaves distinct, and misses further points near the edges by about 1 meV.", "Each mass is that of one parabolic band with as many electrons and the same conductivity or Seebeck coefficient.", "The values without an axis are for grains of all orientations side by side.", "While one sign of carrier conducts, the coefficient depends on how the relaxation time changes with energy, and not on its length. The second set of values has scattering in proportion to the density of states, which in doped crystals missed measurements by more, nearly always falling short, and sometimes had the wrong sign.", "The highest power factor is sought among the dopings of 10¹⁷ to 10²¹ per cm³ that give the coefficient the carriers' own sign, and leave the Fermi level within 0.5 eV of the gap.", "Doping only moves the Fermi level in the static crystal's bands, which is crude at 10²¹ per cm³. Phonon drag and polarons are left out, and whether the crystal can be so doped or so heated isn't calculated.", "The remaining notes are on the crystal's structure and ground state.", "Without spin–orbit coupling, a narrow gap in r²SCAN+rVV10 of a compound of Sb, Te, Hg or Tl can be too wide as well as too narrow.", "With spin–orbit coupling a gap in r²SCAN+rVV10 is usually too narrow, so it needn't be nearer the real one than the gap without."], "caution": "Some of these results are doubtful; see the notes after them.", "values": {"net_doping_per_cm3": [1e+18, 1e+19, 1e+20, 1e+21], "seebeck_coefficient_microvolt_per_K": {"300 K": [-486, -291, -117, -29], "600 K": [-576, -378, -190, -57], "900 K": [-624, -431, -238, -83]}, "seebeck_coefficient_with_scattering_by_density_of_states_microvolt_per_K": {"300 K": [-437, -244, -84, -14], "600 K": [-527, -330, -147, -30], "900 K": [-571, -381, -191, -47]}, "seebeck_coefficient_by_axis_microvolt_per_K": {"a": {"300 K": [-487, -291, -118, -29], "600 K": [-576, -379, -190, -58], "900 K": [-624, -431, -238, -84]}, "c": {"300 K": [-485, -290, -117, -28], "600 K": [-575, -378, -190, -57], "900 K": [-623, -430, -238, -83]}}, "conductivity_over_relaxation_time_1e18_per_ohm_m_s": {"300 K": [0.081, 0.81, 7.9, 67], "600 K": [0.078, 0.78, 7.6, 66], "900 K": [0.075, 0.74, 7.3, 65]}, "conductivity_over_relaxation_time_by_axis_1e18_per_ohm_m_s": {"a": {"300 K": [0.081, 0.81, 7.9, 67], "600 K": [0.078, 0.78, 7.6, 66], "900 K": [0.075, 0.75, 7.3, 65]}, "c": {"300 K": [0.081, 0.81, 7.9, 66], "600 K": [0.078, 0.78, 7.6, 65], "900 K": [0.075, 0.74, 7.3, 64]}}, "undoped_seebeck_coefficient_microvolt_per_K": {"600 K": -237, "900 K": -210}, "undoped_seebeck_coefficient_with_scattering_by_density_of_states_microvolt_per_K": {"600 K": 195, "900 K": 11}, "undoped_seebeck_coefficient_by_axis_microvolt_per_K": {"a": {"600 K": -231, "900 K": -213}, "c": {"600 K": -249, "900 K": -204}}, "undoped_conductivity_over_relaxation_time_1e18_per_ohm_m_s": {"600 K": 0.00011, "900 K": 0.0078}, "undoped_conductivity_over_relaxation_time_by_axis_1e18_per_ohm_m_s": {"a": {"600 K": 0.00011, "900 K": 0.0078}, "c": {"600 K": 0.0001, "900 K": 0.0078}}, "undoped_carriers_of_each_sign_per_cm3": {"600 K": 810000000000000.0, "900 K": 6.4e+16}, "fermi_level_above_the_conduction_band_bottom_eV": {"300 K": [-0.08, -0.02, 0.07, 0.35], "600 K": [-0.22, -0.1, 0.05, 0.35], "900 K": [-0.38, -0.2, 0.0, 0.33]}, "conductivity_mass_in_electron_masses": {"300 K": [0.35, 0.35, 0.36, 0.42], "600 K": [0.36, 0.36, 0.37, 0.43], "900 K": [0.38, 0.38, 0.38, 0.44]}, "seebeck_mass_in_electron_masses": {"300 K": [0.95, 0.95, 0.94, 0.96], "600 K": [0.95, 0.95, 0.95, 0.97], "900 K": [0.95, 0.95, 0.95, 0.97]}, "highest_power_factor_over_relaxation_time_1e10_W_per_m_K2_s": {"300 K": 11, "600 K": 30, "900 K": 52}, "doping_at_that_power_factor_per_cm3": {"300 K": 8e+19, "600 K": 2e+20, "900 K": 4e+20}, "seebeck_coefficient_at_that_power_factor_microvolt_per_K": {"300 K": -132, "600 K": -138, "900 K": -141}, "gap_of_these_bands_eV": 1.12}, "structure": {"cell": {"a": 4.511, "c": 22.513}, "sites": [["Sr", "3a", 0, 0, 0], ["La", "3a", 0, 0, 0.4833], ["As", "3a", 0, 0, 0.7485], ["Te", "3a", 0, 0, 0.241]], "relaxed_in": "r²SCAN+rVV10", "starting_structure": "a calculated one from the Alexandria database"}, "ground_state": {"method": "r²SCAN+rVV10", "program": "dft", "energy_above_hull_meV_per_atom": 73, "magnetic_order": "none"}, "notes_on_the_results": {"notes": ["The bands are r²SCAN's, corrected by a fit to HSE06's own levels at 53 k-points. Near the edges the fit misses a point that is left out of it by about 2 meV, on average.", "The bands have a gap of 1.12 eV, against a gap of 0.98 eV in r²SCAN with spin–orbit coupling. HSE06 places f bands only roughly, so these results would be unreliable if the narrow f bands of La lay near a band edge, which this calculation doesn't tell.", "Within 0.3 eV of their bottom, the conduction bands have minima at the zone-boundary point k = (0, 0.5, 1) (3 valleys). Here k is in the reciprocal axes of the conventional cell. Valleys with a barrier of under 15 meV between them count as one.", "The undoped values hang on the gap, and the coefficient above all on the assumption that electrons and holes have the same relaxation time. At 600 and 900 K the two sets disagree even in its sign, so the bands alone don't settle it. At 600 and 900 K they hold only for a perfect crystal, since a real one's defects can outnumber so few carriers. At 600 K the coefficient can be tens of μV/K off, since the sums count no state over 18 kT from the Fermi level. At 300 K the gap is too wide for the sums to give them."]}, "run_times": {"this_property": ["r²SCAN single point, 2 runs (4 atoms): 7 s (64 k-points) and 13 s (256 k-points) on 4 vCPUs (AMD EPYC).", "r²SCAN single point with band energies, 2 runs (4 atoms, 64 k-points): 7 s (bands at 8 k-points) and 10 s (bands at 68 k-points) on 4 vCPUs (AMD EPYC).", "r²SCAN+SOC single point with band energies, 3 runs (4 atoms, 64 k-points): from 11 s (bands at 3 k-points) to 24 s (bands at 35 k-points) on 4 vCPUs (Intel Xeon), summing to 51 s.", "r²SCAN+SOC single point with band energies, 2 runs (4 atoms, 64 k-points): 18 s (bands at 102 k-points) and 21 s (bands at 99 k-points) on 16 vCPUs (Intel Xeon).", "Gaussian-process model of a hybrid's correction to the bands, 3 runs: 2 to 4 s each on 4 vCPUs (Intel Xeon), summing to 8 s.", "HSE06+SOC single point with band energies, 2 runs (4 atoms, 64 k-points, light settings): 2.4 min (bands at 19 k-points) and 3.9 min (bands at 24 k-points) on 16 vCPUs (Intel Xeon).", "BoltzTraP2, band interpolation and Boltzmann transport (4 atoms, 8 bands, 199 irreducible k-points): 24 s on 4 vCPUs (Intel Xeon).", "BoltzTraP2, band interpolation and search for valleys (4 atoms, 8 bands, 199 irreducible k-points): 12 s on 4 vCPUs (Intel Xeon).", "Together these used 2.0 vCPU-hours."]}}